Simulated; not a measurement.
{"formula": "YTa3N6", "space_group": "P2_1/m", "property": "orbital make-up of the electronic states", "method": {"name": "r²SCAN, with Löwdin's projections of the states", "program": "our DFT code", "known_error": "In our tests on 61 crystals, our DFT code and VASP agreed within 0.05 eV on a centre and 1 point on a share nine times in ten, but another choice of orbitals often changes a share by 10 to 60% of itself, and typically moves a centre by 0.1 eV, or by 0.3 for an early metal's d and 0.7 for a metal's p."}, "notes": ["Our DFT code projects the states on free atoms' orbitals, made orthogonal by Löwdin's method, and our own script averages over energy, so counts and shares are approximate.", "A shell's centre is the mean energy of the middle 80% of its filled states, over all its element's atoms, and its marks are the means around their 10% and 90% points. Its count includes its share of the bonds, so a formally empty shell has one too.", "What a shell has below the lowest energy that is counted, as in the 2s bands of N, O and F, is left out, so its count can be short.", "Energies are from the valence-band top, and states are counted down to −12 eV. A shell may have gaps between its marks, so its centre is a mean and needn't be a level. Weight in a distant band can pull a mark far out, and the centre too.", "The shares of the highest filled and the lowest empty state are means over any states that are degenerate with them. Those within 0.3 eV can differ, since a flatter band nearby can outweigh that state.", "The rest of the states lies in shells that aren't named, such as most elements' outer s, or in no orbital, as between the atoms. Most metals' empty p shells aren't projected on, so their neighbours' counts and shares take in part of that weight.", "The d shell of Y is wide enough to take in part of the neighbours' states, so its weight in the filled states can be too high.", "These states are calculated without spin–orbit coupling, which would split Ta 5d."], "structure": {"cell": {"a": 8.531, "b": 3.151, "c": 8.862, "beta": 107.64}, "sites": [["Y", "2e", 0.0761, 0.25, 0.1959], ["Ta", "2e", 0.1641, 0.25, 0.5853], ["Ta", "2e", 0.4849, 0.25, 0.3273], ["Ta", "2e", 0.6807, 0.25, 0.0098], ["N", "2e", 0.1389, 0.25, 0.9496], ["N", "2e", 0.3866, 0.25, 0.5332], ["N", "2e", 0.4719, 0.25, 0.0956], ["N", "2e", 0.6928, 0.25, 0.767], ["N", "2e", 0.7542, 0.25, 0.2732], ["N", "2e", 0.9259, 0.25, 0.5918]], "relaxed_in": "r²SCAN", "starting_structure": "a calculated one from the Alexandria database"}, "values": {"filled_shells": {"Y 4d": {"electrons_per_atom": 1.4, "centre_eV": -3.0, "lower_mark_eV": -5.1, "upper_mark_eV": -1.1}, "Ta 5d": {"electrons_per_atom": 2.6, "centre_eV": -4.2, "lower_mark_eV": -6.1, "upper_mark_eV": -1.6}, "N 2p": {"electrons_per_atom": 4.1, "centre_eV": -3.16, "lower_mark_eV": -5.7, "upper_mark_eV": -0.9}}, "shares_within_0.3_eV_of_the_valence_band_top_percent": {"N 2p": 87, "Ta 5d": 7, "Y 4d": 2, "the rest": 4}, "shares_within_0.3_eV_of_the_conduction_band_bottom_percent": {"Ta 5d": 47, "N 2p": 24, "Y 4d": 23, "the rest": 5}, "shares_of_the_highest_filled_state_percent": {"N 2p": 85, "Ta 5d": 8, "Y 4d": 3, "the rest": 3}, "shares_of_the_lowest_empty_state_percent": {"Ta 5d": 38, "N 2p": 33, "Y 4d": 23, "the rest": 6}}, "ground_state": {"method": "r²SCAN", "program": "our DFT code", "energy_above_hull_meV_per_atom": 58, "magnetic_order": "none"}, "notes_on_the_results": {"notes": ["The remaining notes are on the crystal's structure and ground state.", "At its size, the gap in r²SCAN is typically 20 to 40% too narrow, by our tests, and can be under half the real one."]}, "run_times": {"this_property": ["Our DFT code, r²SCAN single point with density of states (20 atoms, 144 k-points, 882-point k-mesh for the density of states): 34 s on 16 vCPUs (AMD EPYC)."]}}